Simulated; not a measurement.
{"material": "amorphous SiO₂/largely crystalline HfO₂ with an oxide layer of 75% Ce and 25% Tc", "family": "dipole layers between amorphous silica and largely crystalline hafnia", "design": {"dopant": "Ce", "codopant": "Tc", "share": 25}, "added_cations_1e14_per_cm2": {"Ce": 5.44, "Tc": 1.81}, "method": "Learned potentials made this structure. NEP89 quenched the two films, and PET-MAD relaxed them, and then, with every mass set to 25 u, melted the middle of the stack at 5000 K, held it at 3200 K for 4.5 ps, cooled it to 1400 K in 9 ps and then to 100 K, and relaxed it. r²SCAN at 500 eV (PAW, Γ point, dipole correction) then relaxed it for up to 12 steps, towards 0.12 eV/Å. Atoms tagged 0 stayed where the potentials put them, and those tagged 2 moved as one body. The undoped stacks' and crystalline oxides' values were calculated beforehand in the DFT code, with the same PAW files. A threshold shift is the vacuum step of a blank, which is the same stack with a layer of HfO₂, less this stack's. In trials with Tc alone, no chain of bonds joined the silica to the hafnia in 8 of 11 cells. The shift of such a cell is that of two separate faces with the oxide between them, and not of a bonded gate stack.", "check_against_measurements": "This method missed its check: for six elements, differences between mean shifts were 0.32 V off, where 0.25 was allowed and predicting no change gives 0.44. That supports a large change's direction, and not its size. The other quantities are unchecked. No measured shift was compared for Ce. No measured shift was compared for Tc.", "limits": "There is no silicon channel, gate metal or fixed charge, and the layer was put at the interface by hand. The potentials have no explicit long-range electrostatics. PET-MAD's energies favour large dipoles more than r²SCAN's do, so it probably exaggerates differences between layers. The slab's free faces can set its gap. The melt's height is fixed by an assumed volume for each oxide, which the added thickness mostly repeats.", "note": "This is one small glass. Its step scatters from glass to glass by 0.6 to 1.2 V, depending on the layer, so only the mean of many is a prediction. A state's shares are as the DFT code divides it among the atoms, and another division would give other shares.", "zero_of_the_shifts": "The blank only adds HfO₂ to HfO₂, which should shift nothing, yet its vacuum step lies 0.26 ± 0.05 V from that of the stack with no layer, for an unknown cause. So the zero of these shifts is unsure by about that much, and those from the blank were mostly more negative than the measured ones.", "threshold_shift_of_all_cells_V": {"mean": -0.52, "standard_error": 0.061, "cells": 114, "mean_from_the_stack_with_no_layer": -0.253}, "r2SCAN": {"vacuum_step_hafnia_less_silica_eV": -1.007, "slab_gap_eV": 1.664, "highest_filled_state_shares": {"O": 0.95, "Si": 0.0, "Hf": 0.04, "Ce": 0.0, "Tc": 0.0}, "lowest_empty_state_shares": {"O": 0.05, "Si": 0.0, "Hf": 0.0, "Ce": 0.94, "Tc": 0.01}, "threshold_shift_V": -0.585, "largest_force_left_eV_per_angstrom": 0.106, "dopants": {"Ce": {"effective_coordination_number": 4.98, "oxygen_bond_angstrom": 2.215, "share_of_its_oxygens_on_Si": 0.05, "share_of_its_oxygens_on_Hf": 0.64}, "Tc": {"effective_coordination_number": 4.24, "oxygen_bond_angstrom": 1.741, "share_of_its_oxygens_on_Si": 0.0, "share_of_its_oxygens_on_Hf": 0.56}}, "Si_O_Si_bridges": 48, "oxygens_on_one_Si": 1, "O_O_bonds": 0}, "structure_from_the_learned_potentials": {"cell_angstrom": [10.5, 10.5, 30.0], "elements": "O O O Si O O Si O O Si Si Si O O Si Si O Si O Si O Si Si Si O O Si O Si O O O Si Si O O Si O O Si O O Si O O O O O O O O O O Si O Si Si O O Si O O O O O O O O Si O O O O O O O Hf Hf Hf Hf Hf Hf O Hf O Hf O O O O Hf O Hf O O O Hf O O Hf O O O O O O Hf Hf O O O O Hf Hf O O O O O O O O O O Hf O O O O O Hf Hf Hf Hf O Hf O Hf O O O O O Hf Ce O O Ce O O Ce O O O Tc O Tc O O O O O Ce Ce O O O Ce O O O", "tags": "100100001000001110111101111100100010100001000010111100110001100001110101211222212111111212221122221122111111212121212111212221212211222212121221111111111111111111111111111", "positions_angstrom": [[3.667, 9.423, 12.19], [1.394, 6.51, 7.316], [8.62, 4.161, 5.058], [0.492, 6.465, 10.904], [8.257, 10.079, 8.598], [5.277, 7.773, 5.53], [3.845, 8.242, 6.098], [9.301, 0.424, 6.496], [4.87, 8.35, 10.063], [4.896, 7.31, 8.808], [1.675, 0.043, 8.684], [8.517, 4.153, 8.186], [9.757, 8.275, 7.23], [2.667, 0.768, 7.647], [8.297, 9.946, 10.216], [6.992, 2.255, 10.949], [5.638, 2.254, 11.859], [6.628, 7.547, 6.384], [4.34, 5.919, 9.509], [2.531, 0.04, 11.723], [4.028, 2.163, 9.785], [7.438, 7.719, 11.849], [4.367, 3.67, 6.101], [4.611, 8.205, 11.666], [9.73, 9.8, 10.979], [9.913, 5.371, 11.451], [8.384, 4.952, 11.097], [0.671, 7.651, 12.038], [2.022, 5.938, 5.933], [6.277, 7.185, 7.951], [7.501, 8.553, 10.453], [3.202, 4.806, 5.966], [3.911, 0.792, 6.636], [8.727, 9.536, 7.147], [6.523, 2.621, 9.423], [3.847, 7.892, 7.702], [10.19, 9.029, 12.39], [3.892, 2.138, 5.678], [4.679, 3.568, 7.69], [0.535, 7.675, 8.036], [0.061, 2.708, 6.227], [7.985, 3.423, 11.514], [7.195, 4.681, 5.728], [7.486, 8.92, 6.316], [1.434, 8.998, 8.28], [0.747, 5.16, 5.216], [10.039, 9.829, 17.205], [3.81, 9.864, 5.855], [0.038, 7.113, 9.488], [7.623, 0.771, 10.897], [5.999, 8.156, 12.493], [3.096, 1.534, 12.156], [7.202, 4.192, 7.266], [10.064, 4.243, 5.878], [7.376, 6.092, 11.662], [3.485, 5.598, 10.879], [5.148, 2.332, 8.619], [7.341, 6.294, 5.667], [0.371, 0.977, 8.482], [4.117, 2.54, 11.359], [2.314, 0.036, 10.142], [2.702, 7.331, 5.344], [9.688, 4.899, 7.329], [8.979, 2.593, 8.303], [5.714, 4.137, 5.25], [3.427, 3.404, 15.719], [3.799, 4.132, 11.504], [8.26, 4.99, 9.499], [9.943, 1.676, 7.351], [1.889, 5.69, 10.653], [5.21, 1.019, 7.632], [1.201, 10.096, 12.477], [10.046, 0.928, 24.942], [3.067, 7.246, 21.083], [6.345, 6.138, 17.509], [1.297, 3.321, 22.926], [3.049, 4.738, 23.407], [1.297, 2.076, 24.514], [8.302, 7.32, 24.517], [3.281, 0.646, 19.38], [6.549, 4.74, 23.407], [6.696, 5.762, 19.403], [1.534, 10.006, 19.321], [8.151, 8.422, 20.795], [6.636, 1.999, 21.122], [1.476, 8.564, 20.77], [10.246, 9.274, 14.059], [8.308, 8.57, 22.934], [0.65, 7.33, 16.031], [1.298, 5.849, 23.127], [10.049, 9.985, 23.42], [1.3, 8.57, 22.934], [1.201, 3.302, 20.875], [1.149, 7.126, 19.356], [10.052, 8.617, 24.896], [3.048, 8.619, 24.89], [8.298, 2.074, 24.512], [3.046, 3.371, 24.882], [4.864, 9.871, 19.287], [4.524, 6.707, 16.871], [10.047, 3.37, 24.887], [4.797, 0.6, 23.123], [10.061, 9.295, 21.154], [2.132, 10.092, 15.293], [8.576, 7.006, 19.43], [8.143, 1.849, 19.032], [4.726, 8.41, 20.715], [4.837, 3.252, 20.785], [4.8, 5.853, 23.119], [6.154, 3.26, 17.007], [6.546, 3.37, 24.878], [2.994, 4.539, 21.294], [3.046, 9.987, 23.416], [6.538, 0.623, 19.642], [3.053, 6.176, 24.935], [6.627, 4.5, 21.255], [8.3, 0.597, 23.128], [10.018, 4.44, 21.322], [3.412, 7.351, 15.235], [7.441, 9.98, 14.815], [3.048, 0.93, 24.938], [4.802, 4.781, 19.478], [1.296, 0.598, 23.129], [4.795, 3.326, 22.923], [6.548, 9.988, 23.415], [6.5, 9.747, 21.286], [6.55, 6.176, 24.934], [2.925, 5.606, 17.454], [8.304, 3.321, 22.926], [8.3, 5.85, 23.123], [3.076, 1.315, 15.633], [8.345, 3.181, 20.779], [4.796, 2.076, 24.508], [4.801, 7.323, 24.513], [10.049, 6.175, 24.939], [10.05, 4.736, 23.411], [8.701, 1.956, 15.585], [1.3, 7.322, 24.518], [2.872, 2.052, 20.723], [6.551, 8.618, 24.887], [3.13, 9.796, 21.256], [4.799, 8.575, 22.931], [6.546, 0.93, 24.936], [2.939, 5.838, 19.561], [8.57, 3.26, 17.179], [1.596, 4.205, 19.137], [3.83, 6.792, 11.943], [1.576, 3.839, 16.967], [7.948, 8.228, 16.856], [8.116, 4.357, 19.129], [10.012, 0.448, 19.049], [6.69, 0.29, 17.358], [2.822, 1.383, 17.561], [6.398, 7.248, 20.778], [6.878, 9.434, 16.304], [6.632, 3.565, 14.318], [5.413, 3.465, 15.473], [1.292, 2.155, 15.235], [10.46, 2.141, 17.595], [4.293, 7.325, 18.866], [10.179, 1.952, 20.697], [10.112, 4.884, 16.981], [10.068, 7.15, 17.673], [10.304, 0.555, 15.456], [4.961, 1.911, 19.26], [4.968, 1.697, 15.021], [5.025, 5.192, 15.484], [1.862, 8.18, 14.376], [8.118, 9.766, 19.354], [5.331, 8.652, 16.199], [8.743, 8.141, 12.642]]}, "structure_after_r2SCAN": {"cell_angstrom": [10.5, 10.5, 30.0], "elements": "O O O Si O O Si O O Si Si Si O O Si Si O Si O Si O Si Si Si O O Si O Si O O O Si Si O O Si O O Si O O Si O O O O O O O O O O Si O Si Si O O Si O O O O O O O O Si O O O O O O O Hf Hf Hf Hf Hf Hf O Hf O Hf O O O O Hf O Hf O O O Hf O O Hf O O O O O O Hf Hf O O O O Hf Hf O O O O O O O O O O Hf O O O O O Hf Hf Hf Hf O Hf O Hf O O O O O Hf Ce O O Ce O O Ce O O O Tc O Tc O O O O O Ce Ce O O O Ce O O O", "tags": "100100001000001110111101111100100010100001000010111100110001100001110101211222212111111212221122221122111111212121212111212221212211222212121221111111111111111111111111111", "positions_angstrom": [[3.698, 9.43, 12.169], [1.394, 6.51, 7.316], [8.62, 4.161, 5.058], [0.517, 6.465, 10.897], [8.257, 10.079, 8.598], [5.277, 7.773, 5.53], [3.845, 8.242, 6.098], [9.301, 0.424, 6.496], [4.898, 8.357, 10.057], [4.896, 7.31, 8.808], [1.675, 0.043, 8.684], [8.517, 4.153, 8.186], [9.757, 8.275, 7.23], [2.667, 0.768, 7.647], [8.327, 9.932, 10.218], [7.018, 2.239, 10.927], [5.66, 2.218, 11.823], [6.628, 7.547, 6.384], [4.347, 5.924, 9.51], [2.567, 0.06, 11.71], [4.023, 2.183, 9.776], [7.481, 7.712, 11.865], [4.367, 3.67, 6.101], [4.654, 8.212, 11.658], [9.755, 9.788, 10.995], [9.934, 5.374, 11.442], [8.404, 4.948, 11.089], [0.719, 7.664, 12.005], [2.022, 5.938, 5.933], [6.277, 7.185, 7.951], [7.548, 8.53, 10.46], [3.202, 4.806, 5.966], [3.911, 0.792, 6.636], [8.727, 9.536, 7.147], [6.531, 2.611, 9.409], [3.847, 7.892, 7.702], [10.234, 9.012, 12.406], [3.892, 2.138, 5.678], [4.679, 3.568, 7.69], [0.535, 7.675, 8.036], [0.061, 2.708, 6.227], [8.025, 3.406, 11.47], [7.195, 4.681, 5.728], [7.486, 8.92, 6.316], [1.434, 8.998, 8.28], [0.747, 5.16, 5.216], [10.445, 10.039, 17.04], [3.81, 9.864, 5.855], [0.05, 7.098, 9.481], [7.652, 0.759, 10.888], [6.037, 8.167, 12.49], [3.138, 1.544, 12.154], [7.202, 4.192, 7.266], [10.064, 4.243, 5.878], [7.406, 6.085, 11.678], [3.509, 5.603, 10.885], [5.148, 2.332, 8.619], [7.341, 6.294, 5.667], [0.371, 0.977, 8.482], [4.147, 2.552, 11.345], [2.34, 0.04, 10.131], [2.702, 7.331, 5.344], [9.688, 4.899, 7.329], [8.979, 2.593, 8.303], [5.714, 4.137, 5.25], [3.724, 3.559, 15.373], [3.844, 4.143, 11.513], [8.262, 5.003, 9.493], [9.943, 1.676, 7.351], [1.913, 5.682, 10.669], [5.21, 1.019, 7.632], [1.234, 10.141, 12.462], [10.404, 1.115, 24.797], [3.408, 7.435, 20.952], [6.692, 6.403, 17.393], [1.655, 3.509, 22.781], [3.408, 4.926, 23.262], [1.655, 2.263, 24.369], [8.661, 7.508, 24.372], [3.64, 0.835, 19.228], [6.907, 4.927, 23.262], [7.034, 5.948, 19.269], [1.897, 10.197, 19.173], [8.496, 8.634, 20.658], [6.987, 2.191, 20.976], [1.828, 8.76, 20.623], [10.36, 9.254, 14.064], [8.666, 8.757, 22.79], [1.034, 7.424, 15.975], [1.657, 6.036, 22.982], [10.408, 10.172, 23.275], [1.659, 8.758, 22.789], [1.548, 3.484, 20.738], [1.477, 7.324, 19.211], [10.411, 8.804, 24.751], [3.406, 8.806, 24.745], [8.656, 2.261, 24.367], [3.405, 3.558, 24.737], [5.222, 10.064, 19.13], [4.851, 6.904, 16.738], [10.406, 3.557, 24.742], [5.156, 0.788, 22.978], [10.414, 9.48, 20.99], [2.386, 10.276, 15.089], [8.943, 7.197, 19.302], [8.498, 2.045, 18.907], [5.064, 8.601, 20.565], [5.187, 3.444, 20.637], [5.158, 6.04, 22.974], [6.606, 3.454, 16.703], [6.904, 3.557, 24.733], [3.342, 4.728, 21.142], [3.405, 10.174, 23.271], [6.893, 0.816, 19.496], [3.411, 6.363, 24.79], [6.984, 4.696, 21.107], [8.659, 0.784, 22.983], [10.373, 4.632, 21.174], [3.729, 7.537, 15.091], [7.569, 10.223, 14.582], [3.406, 1.118, 24.793], [5.151, 4.98, 19.339], [1.654, 0.786, 22.984], [5.154, 3.514, 22.778], [6.906, 10.175, 23.27], [6.856, 9.942, 21.141], [6.908, 6.364, 24.789], [3.28, 5.736, 17.31], [8.662, 3.508, 22.781], [8.659, 6.037, 22.978], [3.372, 1.47, 15.494], [8.705, 3.372, 20.634], [5.155, 2.264, 24.363], [5.16, 7.51, 24.368], [10.407, 6.362, 24.794], [10.408, 4.924, 23.266], [9.044, 2.115, 15.424], [1.658, 7.509, 24.373], [3.217, 2.242, 20.558], [6.909, 8.806, 24.742], [3.493, 9.995, 21.102], [5.158, 8.762, 22.786], [6.904, 1.117, 24.791], [3.262, 6.028, 19.423], [8.884, 3.416, 17.06], [1.907, 4.41, 18.997], [3.86, 6.807, 11.94], [1.881, 4.018, 16.836], [8.325, 8.513, 16.579], [8.466, 4.558, 18.98], [10.371, 0.631, 18.88], [7.107, 0.512, 17.209], [3.125, 1.619, 17.419], [6.746, 7.455, 20.604], [7.164, 9.674, 16.117], [6.602, 3.728, 13.878], [5.656, 3.622, 15.251], [1.58, 2.343, 15.131], [10.798, 2.38, 17.492], [4.578, 7.53, 18.724], [10.54, 2.14, 20.542], [10.438, 5.061, 16.835], [10.358, 7.293, 17.572], [10.6, 0.717, 15.237], [5.313, 2.108, 19.114], [5.312, 1.759, 15.083], [5.375, 5.368, 15.436], [2.094, 8.292, 14.301], [8.473, 9.947, 19.2], [5.618, 8.881, 16.151], [8.784, 8.13, 12.668]]}, "run_times": ["melt and quench of 2 cells with the learned potential PET-MAD, 64 runs (171 atoms): 2,659 to 7,281 s each on 4 vCPUs (AMD EPYC, Intel Xeon).", "r²SCAN relaxation, 127 runs (171 atoms): 703 to 15,956 s each on 16 vCPUs (AMD EPYC, Intel Xeon).", "HSE06 single point, 4 runs (171 atoms): 905 to 3,491 s each on 16 vCPUs (AMD EPYC, Intel Xeon).", "r²SCAN relaxation, with no result as it passed its time limit: 21,604 s on 16 vCPUs (AMD EPYC)."]}